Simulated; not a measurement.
{"formula": "BaCd2As2", "space_group": "P-3m1", "property": "point defect", "of": {"defect": "interstitial Cd"}, "method": {"name": "HSE06 supercell at one k-point, with the atoms held where r²SCAN+rVV10 left them after a search in PBEsol, and corrected for its size", "program": "VASP 6.6.1, with our DFT code for the band gap and the permittivities, and pydefect 0.10.1 for the correction"}, "notes": ["Charges from +2 to −2 were calculated, in a supercell of 50 atoms whose images lie 11.0 Å apart. There, at one mean-value k-point, away from Γ, VASP relaxed ten defect structures with PBEsol, and then, with r²SCAN+rVV10, the best at each charge that the defect held. A relaxation stops, often at its first step in the second functional, once it is predicted to gain under 4 meV more in the first or 8 meV in the second, and that gain is counted. One that runs out of steps may have up to 50 meV left. The size correction (after Kumagai and Oba) uses a static permittivity of 19 to 23 by axis.", "Each charge's spin was chosen at a k-point that splits degenerate levels, and in PBEsol unless another came close there, so a higher one may be the true one. Only its likeliest places were calculated, so a lower one may have been missed. Only the nearest neighbours are listed, so longer bonds may be left out."], "caution": "Some of these results are doubtful; see the notes after them.", "values": {"host_band_gap_eV": 0.98, "stable_charges": [2, 1, 0], "transition_levels": [{"charges": "+2/+1", "above_valence_band_eV": null, "below_conduction_band_eV": null}, {"charges": "+1/0", "above_valence_band_eV": null, "below_conduction_band_eV": null}]}, "structure": {"cell": {"a": 4.521, "c": 7.688}, "sites": [["Ba", "1a", 0, 0, 0], ["Cd", "2d", "1/3", "2/3", 0.3708], ["As", "2d", "1/3", "2/3", 0.7367]], "relaxed_in": "r²SCAN+rVV10", "starting_structure": "a calculated one from the Materials Project"}, "ground_state": {"method": "r²SCAN+rVV10", "program": "our DFT code", "energy_above_hull_meV_per_atom": 0, "magnetic_order": "none"}, "notes_on_the_results": {"notes": ["VASP then ran HSE06 on three of the defect's structures and on the perfect cell, with the atoms held. Those are the states that were stable in r²SCAN or might become so, and the hybrid hasn't tested any other charge. The valence-band top is the perfect cell's highest level, moved by r²SCAN's step from its k-point to the true top, and the gap of 1.0 eV is HSE06's by our DFT code.", "A carrier is widely spread in the hybrid. In so small a cell its exchange with itself and the size correction then make its level too deep, so that isn't settled.", "As the Fermi level rises through the gap, the defect's charge goes from +2 to +1, then 0. (+2/+1) isn't settled, and came out 0.68 eV above the valence-band top and 0.30 eV below the conduction-band bottom. (+1/0) isn't settled, and came out 0.94 eV above the valence-band top and 0.05 eV below the conduction-band bottom. No negative state was found to be stable in the gap.", "Counting from the valence-band top, the study from r²SCAN+rVV10's energies, in the same gap, has (+2/+1) at 0.75 eV; (+1/0) at 0.98 eV. Not all of that study's levels are settled.", "At a charge of +2, it has 6 Cd at 2.98 Å, 6 As at 3.10 to 3.14 Å and 2 Ba at 3.89 Å. At a charge of +1, with one unpaired electron and 36% of the atoms' spin on one Cd, it has 6 Cd at 2.96 Å, 6 As at 3.16 to 3.20 Å and 2 Ba at 3.83 to 3.86 Å. At a charge of 0, it has 6 Cd at 2.92 to 2.97 Å, 6 As at 3.17 to 3.26 Å and 2 Ba at 3.76 to 3.86 Å.", "At a charge of 0 a carrier has a wide orbital, which in so small a cell gains up to 0.10 eV too much by exchange with itself, so it may be bound that much less.", "The remaining notes are on the crystal's structure and ground state.", "Learned potentials relaxed some other structures of this formula and put them higher, and DFT didn't calculate them, so one may still be lower.", "At its size, the gap in r²SCAN+rVV10 is typically 20 to 40% too narrow, by our tests, and can be under half the real one."], "on_the_method": {"known_error": "This sort of defect wasn't checked systematically, but donors' levels deeper than 0.1 eV were 0.3 eV from measured ones on average, and anion vacancies' 0.5 eV."}}, "run_times": {"this_property": ["Our DFT code, r²SCAN single point, 2 runs (5 atoms): 4 s (75 k-points) and 6 s (320 k-points) on 4 vCPUs (AMD EPYC).", "Our DFT code, r²SCAN single point with band energies, 5 runs (5 atoms, 196 k-points): from 5 s (bands at 6 k-points) to 11 s (bands at 118 k-points) on 4 vCPUs (AMD EPYC), summing to 35 s.", "Our DFT code, HSE06 single point with band energies (5 atoms, 144 k-points, bands at 1 k-point): 22 s on 16 vCPUs (AMD EPYC).", "Our DFT code, r²SCAN single point with band energies (5 atoms, 196 k-points, bands at 4 k-points): 13 s on 4 vCPUs (Intel Xeon).", "Our DFT code, r²SCAN DFPT Γ-point phonons, permittivity and Born charges with their ground state (5 atoms, 320 k-points, 845-point k-mesh for the density and further k-points of its own for the field's response): 42 s on 16 vCPUs (AMD EPYC).", "pydefect, finite-size charge corrections, 11 runs: 2 to 3 s each on 4 vCPUs, summing to 25 s.", "Its runs, timed or not, include those on the perfect crystal, and the semilocal search for the defect's structures."]}}